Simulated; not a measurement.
{"formula": "NaAc2InTe4", "space_group": "P2/m", "property": "effective masses", "method": {"name": "r²SCAN+rVV10 without spin–orbit coupling or phonons, as the bare bands' conductivity masses, averaged over each edge's carriers at 300 K", "program": "The DFT code and BoltzTraP2 26.3.1", "known_error": "In our tests against HSE06 with spin–orbit coupling, r²SCAN's mean masses were 8% off for the electrons of 12 semiconductors and 13% off for the holes of nine, which were mostly too light."}, "notes": ["A carrier's mass is the harmonic mean over directions.", "The distance to the next band is the least at one k-point, among the states within 0.1 eV of the edge.", "Spin–orbit coupling on its heavy atoms can change the masses markedly.", "Coordinates of k are in the reciprocal axes of the conventional cell.", "The remaining notes are on the crystal's structure and ground state.", "Without spin–orbit coupling, a narrow gap in r²SCAN+rVV10 of a compound of Sb, Te, Hg or Tl can be too wide as well as too narrow."], "structure": {"cell": {"a": 8.247, "b": 4.756, "c": 8.214, "beta": 109.59}, "sites": [["Na", "1a", 0, 0, 0], ["In", "1e", 0.5, 0.5, 0], ["Ac", "1f", 0, 0.5, 0.5], ["Ac", "1g", 0.5, 0, 0.5], ["Te", "2m", 0.2463, 0, 0.7425], ["Te", "2n", 0.2498, 0.5, 0.2548]], "relaxed_in": "r²SCAN+rVV10", "starting_structure": "a calculated one from the Alexandria database"}, "values": {"electron_mass_mₑ": 0.51, "electron_masses_by_direction_mₑ": {"at 7° from a": 0.46, "along b": 0.47, "at 7° from the normal to the ab plane": 0.66}, "electron_density_of_states_mass_mₑ": 1.0, "effective_density_of_conduction_states_at_300_K_per_cm3": 2.6e+19, "conduction_bottom_at": "zone-boundary point k = (0.5, 0.5, −0.5)", "distance_to_the_next_conduction_band_eV": 0.0, "hole_mass_mₑ": 0.29, "hole_masses_by_direction_mₑ": {"at 12° from the normal to the ab plane": 0.25, "along b": 0.26, "at 12° from a": 0.42}, "hole_density_of_states_mass_mₑ": 0.28, "effective_density_of_valence_states_at_300_K_per_cm3": 3.8e+18, "valence_top_at": "zone-boundary point k = (0, 0, 0.5)", "distance_to_the_next_valence_band_eV": 1.35}, "ground_state": {"method": "r²SCAN+rVV10", "program": "dft", "energy_above_hull_meV_per_atom": 67, "magnetic_order": "none"}, "run_times": {"this_property": ["r²SCAN+rVV10 single point with band energies, 6 runs (8 atoms, 80 k-points): from 18 s (bands at 320 k-points) to 56 s (bands at 273 k-points) on 16 vCPUs, summing to 3.7 min.", "BoltzTraP2, band interpolation and Boltzmann transport (8 atoms, 3 bands, 800 irreducible k-points): 23 s on 4 vCPUs (AMD EPYC).", "Together these used 61 vCPU-minutes."]}}